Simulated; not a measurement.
{"material": "amorphous La₄₇Al₂₈Hf₂₅ oxide", "nominal_atomic_percent": {"Al": 10.67, "Hf": 9.52, "La": 17.9, "O": 61.9}, "how_its_cells_were_made": "The learned potential PET-MAD-S 1.6 cooled 6 melts of about 98 atoms (starting temperature 4100 to 4500 K) at 91 to 98 K/ps, with its pressure corrected to DFT's, to 45% of their starting temperature, and then to 300 K in a few ps. VASP, in r²SCAN+rVV10 without spin, then relaxed each glass's atoms and volume at 0 K. Springs kept the hot anions from pairing. So fast a quench leaves more disorder than a real glass has, and the composition may really crystallise or unmix.", "cell": "Number 2 of 6. One cell's values scatter about the glass's.", "atoms_in_the_cell": {"Al": 11, "Hf": 9, "La": 17, "O": 60}, "structure": {"method": "A learned potential's quench, last relaxed in r²SCAN+rVV10 by our DFT code.", "cubic_cell_side_angstrom": 11.203, "positions_angstrom": {"Al": [[9.76, 0.89, 4.74], [6.23, 1.84, 9.09], [0.55, 9.53, 3.43], [3.69, 3.76, 8.73], [9.95, 3.44, 10.28], [6.75, 7.85, 6.97], [7.07, 7.49, 4.11], [11.2, 6.31, 9.88], [2.38, 7.5, 8.45], [6.92, 1.14, 2.99], [2.21, 7.5, 5.4]], "Hf": [[5.01, 6.53, 10.69], [5.15, 5.12, 5.89], [9.43, 0.95, 8.57], [4.49, 6.35, 2.83], [10.23, 3.17, 2.0], [1.99, 4.61, 4.14], [6.31, 9.27, 1.35], [4.43, 0.79, 0.75], [11.05, 9.47, 9.35]], "La": [[7.05, 10.95, 6.18], [10.15, 7.19, 5.93], [0.89, 10.54, 6.45], [9.48, 10.85, 0.96], [7.93, 8.26, 9.72], [2.15, 8.91, 0.7], [4.46, 9.93, 8.94], [2.22, 4.5, 0.62], [6.82, 3.63, 0.7], [8.46, 4.1, 4.55], [4.17, 9.94, 4.21], [0.64, 4.07, 7.38], [1.2, 1.28, 10.59], [4.15, 1.92, 6.0], [7.89, 4.89, 8.17], [1.54, 1.37, 3.28], [9.83, 6.86, 1.64]], "O": [[2.84, 1.98, 1.09], [10.04, 5.09, 9.45], [6.7, 8.62, 5.4], [5.94, 8.07, 2.89], [0.78, 6.32, 0.26], [1.3, 5.96, 5.48], [3.92, 7.41, 9.26], [7.22, 10.98, 1.79], [9.7, 0.56, 6.49], [8.11, 2.6, 2.55], [2.68, 0.26, 5.14], [4.02, 7.46, 1.09], [8.33, 7.23, 7.45], [5.65, 1.94, 1.89], [9.67, 4.93, 6.36], [7.45, 1.04, 8.1], [8.17, 8.55, 0.94], [2.55, 5.81, 2.56], [1.08, 3.61, 2.66], [4.74, 2.39, 8.34], [10.24, 7.77, 10.13], [5.84, 6.41, 7.17], [5.78, 8.74, 10.71], [9.08, 4.13, 0.54], [3.65, 4.46, 7.1], [7.13, 3.24, 9.64], [2.07, 10.11, 2.79], [10.94, 8.78, 2.13], [3.67, 7.52, 4.44], [3.13, 10.89, 10.74], [9.17, 10.33, 9.62], [1.77, 8.84, 9.42], [1.16, 6.23, 8.53], [1.9, 2.97, 5.32], [6.53, 9.22, 8.01], [6.26, 5.92, 4.25], [11.03, 10.93, 4.26], [10.97, 1.24, 1.79], [8.77, 7.24, 3.98], [2.61, 8.29, 6.9], [4.01, 4.57, 4.23], [0.27, 0.2, 8.57], [4.12, 4.74, 10.15], [4.77, 11.06, 6.88], [8.18, 0.49, 4.19], [6.52, 3.77, 6.17], [0.34, 10.33, 11.13], [9.94, 4.95, 2.98], [4.59, 10.35, 1.87], [0.89, 8.53, 4.82], [10.13, 2.83, 8.48], [2.06, 3.14, 9.06], [5.64, 0.75, 4.36], [10.27, 2.47, 4.22], [10.81, 8.9, 7.4], [5.38, 5.35, 1.34], [0.23, 3.38, 0.12], [9.57, 1.61, 10.57], [6.87, 6.14, 10.1], [5.64, 0.77, 10.35]]}}, "density": {"method": "The volume that VASP's r²SCAN+rVV10 gave after the learned potential's quench.", "known_error": "It was 4% from the measured density (root mean square) in 45 oxide glasses and dense films.", "g_per_cm3": 6.17}, "thermal_conductivity": {"method": "Calculated by the harmonic theory of Allen and Feldman, in r²SCAN+rVV10 without spin, by our plane-wave PAW DFT code. That relaxed the cell's atoms again at its volume, to 0.003 eV/Å, and found its force constants by perturbation theory, at 500 eV and Γ. They were interpolated to 4×4×4 wavevectors, with the long-ranged forces of the Born charges. A mode's diffusivity sums its couplings to the others by the heat flux, and we gave that sum's delta function a Gaussian's standard deviation of 1.1 meV, which is four spacings of the lower half of the modes. The modes have Bose–Einstein statistics, and the structure is frozen at every temperature. Anharmonicity, the long free paths of sound waves, any electrons' heat and a film's interfaces are left out.", "known_error": "It usually reads low, and it failed its check on films. For about 55 bulk oxide glasses at room temperature, it gave a median 0.8 of the measured value, and 0.65 to 1.1 for eight in ten. About a quarter of those were measured as diffusivities, which we multiplied by our own heat capacities. For 19 oxide and nitride films the median was 0.8 too, but that range was 0.5 to 1.6, and it predicted the changes between one laboratory's films no better than assuming none. In–Zn and In–Ga–Zn oxides read 0.45 to 0.75, and no oxide of Hf or Zr could be checked. Other temperatures are nearly unchecked, and the cold values can be much lower still, as Si₃N₄'s was at 100 K.", "at_300_k_w_per_m_k": 0.741, "along_x_y_and_z_at_300_k_w_per_m_k": [0.728, 0.716, 0.779], "by_temperature_w_per_m_k": {"100 K": 0.389, "150 K": 0.526, "200 K": 0.625, "250 K": 0.693, "300 K": 0.741, "400 K": 0.8, "500 K": 0.832, "600 K": 0.851}}, "dielectric_response": {"method": "Perturbation theory in r²SCAN+rVV10 by our DFT code, on a shifted 2×2×2 mesh, with the ions' part from the harmonic modes at Γ. One soft mode can dominate that part in a cell.", "known_error": "These weren't themselves checked against measurements. In 356 oxide cells both constants were a median 2% above those of a method in VASP, whose static constant erred by about 25% against measured oxides. That one was 1.6 to 1.8 times too high for five of nine films with much La or Zr, and only 0.4 to 0.6 of the four highest measured constants, those of Nb₂O₅, SrTa₂O₆, LaLuO₃ and a bismuth borate.", "electronic_dielectric_constant": 3.78, "static_dielectric_constant": 19.0, "mean_born_charges_e": {"Al": 2.73, "Hf": 4.54, "La": 4.08, "O": -2.34}}, "run_times": ["r²SCAN+rVV10 relaxation, perturbation theory with a field and Allen–Feldman sums in our DFT code (97 atoms): 587 s on 16 vCPUs (AMD EPYC)."]}